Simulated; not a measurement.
{"formula": "Na2SrCeTe4", "space_group": "P2/m", "property": "orbital make-up of the electronic states", "method": {"name": "r²SCAN+rVV10, with Löwdin's projections of the states", "program": "our DFT code", "known_error": "In our tests on 61 crystals, our DFT code and VASP agreed within 0.05 eV on a centre and 1 point on a share nine times in ten, but another choice of orbitals often changes a share by 10 to 60% of itself, and typically moves a centre by 0.1 eV, or by 0.3 for an early metal's d and 0.7 for a metal's p."}, "notes": ["Our DFT code projects the states on free atoms' orbitals, made orthogonal by Löwdin's method, and our own script averages over energy, so counts and shares are approximate.", "A shell's centre is the mean energy of the middle 80% of its filled states, over all its element's atoms, and its marks are the means around their 10% and 90% points. Its count includes its share of the bonds, so a formally empty shell has one too.", "Energies are from the valence-band top, and states are counted down to −12 eV, or −17 for Ce 5d, Te 5s and Te 5p. A shell may have gaps between its marks, so its centre is a mean and needn't be a level. Weight in a distant band can pull a mark far out, and the centre too.", "The shares of the highest filled and the lowest empty state are means over any states that are degenerate with them. Those within 0.3 eV can differ, since a flatter band nearby can outweigh that state.", "The rest of the states lies in shells that aren't named, such as most elements' outer s, or in no orbital, as between the atoms. Most metals' empty p shells aren't projected on, so their neighbours' counts and shares take in part of that weight.", "The empty d shell of Sr is projected on for the shares, and not for the counts.", "The d shells of Sr and Ce are wide enough to take in part of the neighbours' states, so their weight in the filled states can be too high.", "These states are calculated without spin–orbit coupling, which would split Ce 4f and Te 5p.", "The remaining notes are on the crystal's structure and ground state.", "r²SCAN leaves the 4f electron of trivalent Ce at the Fermi level, which can make an insulator a metal. A partly filled 4f shell has several states in r²SCAN, and a calculation can end in one that is up to 0.1 eV per atom above the lowest.", "Without spin–orbit coupling, a narrow gap in r²SCAN+rVV10 of a compound of Sb, Te, Hg or Tl can be too wide as well as too narrow.", "With spin–orbit coupling a gap in r²SCAN+rVV10 is usually too narrow, so it needn't be nearer the real one than the gap without."], "caution": "The crystal's structure or ground state is in some doubt; see the notes after the results.", "values": {"filled_shells": {"Ce 5d": {"electrons_per_atom": 2.1, "centre_eV": null, "lower_mark_eV": null, "upper_mark_eV": -0.9}, "Ce 4f": {"electrons_per_atom": 1.1, "centre_eV": -0.6, "lower_mark_eV": -1.3, "upper_mark_eV": -0.2}, "Te 5s": {"electrons_per_atom": 1.8, "centre_eV": -9.73, "lower_mark_eV": -10.1, "upper_mark_eV": -9.4}, "Te 5p": {"electrons_per_atom": 4.9, "centre_eV": -1.28, "lower_mark_eV": -2.4, "upper_mark_eV": -0.4}}, "shares_within_0.3_eV_of_the_valence_band_top_percent": {"Te 5p": 80, "Ce 4f": 15, "Sr 4d": 2, "Ce 5d": 2, "the rest": 1}, "shares_within_0.3_eV_of_the_conduction_band_bottom_percent": {"Ce 4f": 96, "Te 5p": 2, "Ce 5d": 1}, "shares_of_the_highest_filled_state_percent": {"Te 5p": 82, "Ce 4f": 15, "Ce 5d": 1, "the rest": 1}, "shares_of_the_lowest_empty_state_percent": {"Ce 4f": 99}}, "structure": {"cell": {"a": 7.798, "b": 4.583, "c": 7.937, "beta": 109.47}, "sites": [["Na", "1a", 0, 0, 0], ["Na", "1f", 0, 0.5, 0.5], ["Sr", "1e", 0.5, 0.5, 0], ["Ce", "1g", 0.5, 0, 0.5], ["Te", "2m", 0.2557, 0, 0.7324], ["Te", "2n", 0.2608, 0.5, 0.2689]], "relaxed_in": "r²SCAN+rVV10", "starting_structure": "a calculated one from the Alexandria database"}, "ground_state": {"method": "r²SCAN+rVV10", "program": "our DFT code", "energy_above_hull_meV_per_atom": 49, "magnetic_order": "none"}, "notes_on_the_results": {"notes": ["Part of Ce 5d lies far down, among the s bands, which pull its lower mark down to −8.7 eV, and can pull its centre too, which comes out at −2.32 eV, so neither is given as a value.", "The remaining notes are on the crystal's structure and ground state.", "Its Ce comes out tetravalent, with no moment, which is doubtful in a compound without N, O, F or Cl: in our tests Ce was trivalent in all 30 such compounds that had a gap and a measured structure, though most of their formulas ask for that. So the real crystal, if it exists, may have moments on Ce, and then a narrower gap or none, whatever the method's usual error."]}, "run_times": {"this_property": ["Our DFT code, r²SCAN+rVV10 single point with density of states, 2 runs (8 atoms, 112 k-points, 768-point k-mesh for the density of states): 39 to 46 s each on 16 vCPUs (Intel Xeon).", "Of these, the runs added for the analysis of the shells (methods run: r²SCAN+rVV10) used 10 vCPU-minutes.", "Of these, the runs added for the analysis of the band edges (methods run: r²SCAN+rVV10) used 12 vCPU-minutes.", "A calculation may also rest on runs that weren't added for it."]}}